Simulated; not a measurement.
{"formula": "Rb2HfBr5F", "space_group": "I4mm", "property": "Bader charges", "method": {"name": "r²SCAN+rVV10, with Bader's analysis of the density", "program": "our DFT code", "known_error": "In our tests on over 100 crystals, our DFT code's and VASP's mean charges of an element differed by 0.01 e in the median, and by about 0.3 e at most, in perchlorates, where our DFT code's match a calculation with all the electrons."}, "notes": ["A Bader charge is not an oxidation state: in a salt it's usually smaller, and in an alloy it also counts how the atoms share the space.", "Our own script averages the atoms' charges, and gives any maximum of the density on a bond between two like atoms of a non-metal or metalloid to those atoms.", "The values leave out spin–orbit coupling.", "The remaining notes are on the crystal's structure and ground state.", "The gap of a halide in r²SCAN+rVV10 is typically 25 to 35% too narrow, by our tests.", "With spin–orbit coupling a gap in r²SCAN+rVV10 is usually too narrow, so it needn't be nearer the real one than the gap without."], "values": {"mean_charges_e": {"Rb": 0.88, "Hf": 2.44, "Br": -0.69, "F": -0.74}, "mean_basin_volumes_Å3": {"Rb": 29.7, "Hf": 11.8, "Br": 38.4, "F": 20.9}}, "structure": {"cell": {"a": 7.512, "c": 10.13}, "sites": [["Rb", "4b", 0, 0.5, 0], ["Hf", "2a", 0, 0, 0.2461], ["Br", "2a", 0, 0, 0.5048], ["Br", "8c", 0.2465, 0.2465, 0.2499], ["F", "2a", 0, 0, 0.0554]], "relaxed_in": "r²SCAN+rVV10", "starting_structure": "a calculated one from the Alexandria database"}, "ground_state": {"method": "r²SCAN+rVV10", "program": "our DFT code", "energy_above_hull_meV_per_atom": 38, "magnetic_order": "none"}, "run_times": {"this_property": ["Our DFT code, r²SCAN+rVV10 single point with Bader charges (9 atoms, 5×5×5 k-mesh): 27 s on 4 vCPUs (AMD EPYC)."]}}